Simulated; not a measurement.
{"formula": "Ca2Pd4SnGe3", "space_group": "P-4m2", "property": "Mössbauer parameters", "of": {"nucleus": "119Sn"}, "method": {"name": "r²SCAN", "program": "dft", "known_error": "In our tests its isomer shifts missed 27 measured ones by 0.12 mm/s on average, and its splittings were typically a quarter off, and too large for tin(II)."}, "notes": ["The parameters are for atoms at rest. Velocities are for the γ ray of 23.87 keV. The splitting has the sign of eQVzz, for the excited level's tabulated quadrupole moment Q of −132 mb (Stone, IAEA, INDC(NDS)-0833, 2021).", "The isomer shift is against CaSnO₃ or SnO₂, from the density at the nucleus by a straight line that is fitted to the measured shifts of 27 sites. How well it ranks similar crystals hasn't been tested.", "Spin–orbit coupling is left out, which can move the gradients at and beside Sn. In our tests it moved some heavy elements' by next to nothing, and Bi's in Bi₂Se₃ by over half."], "structure": {"cell": {"a": 4.302, "c": 10.575}, "sites": [["Ca", "2g", 0, 0.5, 0.2417], ["Pd", "1a", 0, 0, 0], ["Pd", "1b", 0.5, 0.5, 0], ["Pd", "2g", 0, 0.5, 0.6462], ["Sn", "1c", 0.5, 0.5, 0.5], ["Ge", "1d", 0, 0, 0.5], ["Ge", "2g", 0, 0.5, 0.8777]], "relaxed_in": "r²SCAN", "starting_structure": "a calculated one from the Alexandria database"}, "values": {"sites": {"Sn": {"isomer_shift_mm_per_s": 1.83, "quadrupole_splitting_mm_per_s": 1.35, "Vzz_1e21_V_per_m2": -16.3, "asymmetry": 0, "Vzz_axis": "along c"}}}, "ground_state": {"method": "r²SCAN", "program": "dft", "energy_above_hull_meV_per_atom": 30, "magnetic_order": "none"}, "notes_on_the_results": {"notes": ["By Löwdin's projections, Sn's valence shell holds 1.38 s and 2.74 p electrons, of which the p orbital along the axis of Vzz holds 1.11 electrons, and the two across it 0.82 each on average. These counts move charge from anions to cations, so they compare only between sites with like neighbours, and to about 0.03 electron. In our tests such counts followed large changes of a gradient, but not always those of about 10%. In a few test crystals an s electron was worth about +3.6 mm/s of shift, and a p electron −0.4."]}, "run_times": {"this_property": ["r²SCAN single point with electric field gradients (10 atoms, 1,960 k-points): 30 s on 16 vCPUs (AMD EPYC).", "r²SCAN single point with electric field gradients (10 atoms, 968 k-points): 58 s on 4 vCPUs (AMD EPYC).", "r²SCAN single point (10 atoms, 432 k-points): 46 s on 4 vCPUs (AMD EPYC).", "Together these used 15 vCPU-minutes."]}}